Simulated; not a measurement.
{"formula": "Bi2MoO6", "space_group": "Pca2_1", "property": "spontaneous polarisation and its reversal", "method": {"name": "r²SCAN, by the Berry phase along a path from a relaxed non-polar structure, at 0 K", "program": "The DFT code, with our own scripts for that structure, the path, the branch and the barrier", "known_error": "In our tests on 22 ferroelectric phases, the polarisation at 0 K was typically 28% from the one measured at finite temperature and usually too high, by half or more in all five with barriers under 5 meV per atom. At worst it was 6.6 times the measured one in SrBi₂Ta₂O₉ and 3.5 times in Sn₂P₂S₆, or 1.9 and 2.3 times other published values, which we took up only after seeing those misses. No measurement tests the barrier or the field."}, "notes": ["The polarisation is the change from the reference, a non-polar structure halfway to the reversed crystal, on the one branch that the Berry phase follows over 7 points of a path from there to the crystal, which are interpolated and not relaxed. It is the charge that this route carries, and one that moves other atoms, or turns whole molecules, can give another size or the opposite sign.", "The reference was relaxed with its symmetry held, and is given with its own axes, origin and order of sites.", "The shifts of the crystal's sites run from the reference to the crystal, and are measured from the mean of the O atoms.", "The reference is the top of the path. Another route could be easier.", "The ideal field comes from the path's steepest slope of the energy against the polarisation, with the whole crystal turning over at once. Real crystals switch at far lower fields, by moving the walls between domains, if they don't break down first.", "Where a cation has a lone pair, as Pb, Bi and Sn can, r²SCAN can greatly overstate the polar distortion, as it did in PbTiO₃ and Sn₂P₂S₆.", "Spin–orbit coupling, which the path leaves out, may narrow the gap along it, and if it closes the gap the polarisation doesn't hold."], "caution": "The crystal's structure or ground state is in some doubt; see the notes after the results.", "structure": {"cell": {"a": 5.539, "b": 16.319, "c": 5.551}, "sites": [["Bi", "4a", 0.0257, 0.0772, 0.0123], ["Bi", "4a", 0.0234, 0.5771, 0.5], ["Mo", "4a", 0.0073, 0.7496, 0.9805], ["O", "4a", 0.0724, 0.6431, 0.8836], ["O", "4a", 0.0816, 0.1445, 0.4002], ["O", "4a", 0.1976, 0.272, 0.7143], ["O", "4a", 0.2229, 0.7714, 0.6376], ["O", "4a", 0.2355, -0.0004, 0.7256], ["O", "4a", 0.2356, 0.4996, 0.2111]], "relaxed_in": "r²SCAN", "starting_structure": "a measured one from the Crystallography Open Database"}, "values": {"spontaneous_polarisation_μC_per_cm2": 82.9, "switching_barrier_upper_bound_meV_per_atom": 56.4, "polar_well_depth_upper_bound_meV_per_atom": 56.4, "ideal_switching_field_upper_bound_MV_per_cm": 12.5, "its_components_along_the_axes_μC_per_cm2": {"c": 82.9}, "quanta_between_branches_μC_per_cm2": {"c": 17.7}, "shifts_along_the_polarisation_Å": {"Bi1": 0.12, "Bi2": 0.74, "Mo": 0.29, "O1": -0.23, "O2": -0.17, "O3": 0.02, "O4": -0.05, "O5": 0.01, "O6": 0.43}, "reference_band_gap_eV": 0.5, "reference_energy_above_the_crystal_meV_per_atom": 56.4, "reference_structure": {"space_group": "Pbca", "cell": {"a": 5.351, "b": 16.774, "c": 5.365}, "sites": [["Bi", "8c", 0.0615, 0.1727, 0.4794], ["Mo", "4a", 0, 0, 0], ["O", "8c", 0.003, 0.1096, 0.0704], ["O", "8c", 0.2054, 0.7497, 0.2419], ["O", "8c", 0.2176, 0.0165, 0.7117]]}}, "ground_state": {"method": "r²SCAN", "program": "dft", "energy_above_hull_meV_per_atom": 0, "magnetic_order": "none"}, "notes_on_the_results": {"notes": ["The path has a gap at every point that was calculated.", "Another reference, in space group Cmce, lies 58.9 meV per atom above the crystal. Its unrelaxed path's barrier is 58.9 meV per atom. It gives the same polarisation.", "Of four possible references that were found, DFT was given only the two that a learned potential, PET-OMat, chose after relaxing each itself. No value here is the potential's.", "The remaining notes are on the crystal's structure and ground state.", "Only estimates put some other structures of this formula higher, so one may still be lower. They rest partly on a stored DFT result in the DFT code's r²SCAN+rVV10, shifted by a fit to the scale of the DFT code's r²SCAN, and partly on a structure that a learned potential relaxed, and DFT didn't.", "Without spin–orbit coupling, a wide gap in r²SCAN of an oxide of Bi is typically within about 10% of the measured edge of absorption."]}, "run_times": {"this_property": ["The learned potential PET-OMat, screening of polarisation-switching paths (36 atoms, 4 paths): 24 s on 4 vCPUs (AMD EPYC).", "r²SCAN relaxation, 4 runs (36 atoms): from 30 s (36 k-points, 3 steps) to 94 s (18 k-points, 16 steps) on 16 vCPUs (AMD EPYC), summing to 3.9 min.", "r²SCAN single point, 2 runs (36 atoms, 100 k-points): 12 to 13 s each on 16 vCPUs (AMD EPYC).", "r²SCAN single point (18 atoms, 200 k-points): 14 s on 4 vCPUs (AMD EPYC).", "r²SCAN single point with band energies, 4 runs: from 8 s (18 atoms, 120 k-points, bands at 111 k-points) to 31 s (36 atoms, 50 k-points, bands at 91 k-points) on 16 vCPUs, summing to 75 s.", "r²SCAN single point with band energies, 2 runs (18 atoms, 120 k-points): 11 s (bands at 15 k-points) and 13 s (bands at 24 k-points) on 4 vCPUs (AMD EPYC).", "r²SCAN single point with Berry-phase polarisation, 13 runs (36 atoms, 50 k-points): 43 s to 3.2 min each on 16 vCPUs (AMD EPYC), summing to 17 min.", "Together these used 6.1 vCPU-hours."]}}